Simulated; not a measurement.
{"formula": "Mn2(AsO4)(OH)", "space_group": "Pnnm", "property": "band gap", "method": {"name": "HSE06, without phonons or spin–orbit coupling", "program": "dft", "known_error": "In our tests on eight chalcogenides of divalent manganese, HSE06 missed the measured gap by 0.3 eV on average, and was about 1 eV too narrow in the one oxide."}, "notes": ["Whether the gap is direct is judged in the zone of the magnetic cell, which is twice as large as the crystal's primitive cell and folds its bands.", "Excitations within a partly filled d shell can absorb light far below this gap.", "The remaining notes are on the crystal's structure and ground state.", "r²SCAN+U can choose the wrong magnetic order, or give one to a crystal that really has none."], "caution": "The crystal's structure or ground state is in some doubt; see the notes after the results.", "structure": {"cell": {"a": 8.536, "b": 8.728, "c": 6.33}, "sites": [["Mn", "4e", 0, 0, 0.2481], ["Mn", "4g", 0.1422, 0.3672, 0], ["H", "4g", 0.2168, 0.0827, 0], ["As", "4g", 0.2452, 0.7451, 0], ["O", "4g", 0.1043, 0.609, 0], ["O", "4g", 0.1136, 0.128, 0], ["O", "4g", 0.4172, 0.6471, 0], ["O", "8h", 0.2249, 0.8592, 0.2154]], "relaxed_in": "r²SCAN+U (U = 1.7 eV on Mn)", "starting_structure": "a measured one from the Crystallography Open Database"}, "values": {"band_gap_eV": 3.16, "gap_type": "direct", "least_direct_gap_eV": 3.16, "sizes_of_the_largest_moments_within_atomic_spheres_μB": {"Mn": 4.26}}, "ground_state": {"method": "r²SCAN+U", "program": "dft", "energy_above_hull_meV_per_atom": 0, "band_gap_eV": 2.13, "magnetic_order": "antiferromagnetic"}, "notes_on_the_results": {"notes": ["The remaining notes are on the crystal's structure and ground state.", "In rougher runs, whose k-points may differ, another magnetic order lies only 3.0 meV per Mn above the one that is given, and has a gap in r²SCAN+U that is about 0.3 eV narrower."]}, "run_times": {"this_property": ["HSE06 single point with band energies (72 atoms, 6 k-points, bands at 1 k-point, spin-polarised): 64 s on 32 vCPUs (AMD EPYC)."]}}